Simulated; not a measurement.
{"step": "Ta(NH2)F4* → Ta(NH2)F3* + F*", "face": "ε-TaN(10-11)", "about": "Part of a network of reactions for the thermal atomic layer deposition of TaN on itself. The slab was cut from the crystal at rev-vdW-DF2's lattice (a = 5.210, c = 2.913 Å), and is 9.2 Å thick, with its lowest 58% of atoms held and N outermost. In rev-vdW-DF2 it had the lowest surface energy of 12 endings with the film's own formula, of 4 low-index faces that aren't polar, each in its smallest cell. In rev-vdW-DF2's tests of this slab with Cl, CO and an adatom, a finer k-mesh than the energies' moved an energy of adsorption by up to 0.02 eV (0.7%), a wider cell (where the site was the same) by 0.006 eV (0.3%), and more held layers by 0.03 eV (1.1%), where the percentages are of those energies' mean size. Vibrations are taken on a rigid slab, so by the reduced mass the stretch of a bond to one of its N, other than H's, can be a quarter or more too low. The film is taken to be this form of the crystal, though it may grow in another, or be amorphous.", "method": "Plane-wave PAW DFT in our DFT code. rev-vdW-DF2 made the structures and vibrations, from starts that learned potentials proposed, and r²SCAN+rVV10, optB88-vdW and RPBE are single points on those structures. optB88-vdW is close kin to rev-vdW-DF2, so their agreement shows little, and RPBE has no dispersion, so it binds large fragments too weakly. A star marks what is adsorbed. Each fragment is alone in its cell on a clean face, where a film that grows is crowded and rough. Energies are electronic, with no zero-point energy unless they say so. The slab is Ta48N48, with its lowest 56 atoms held, in a cell of 1.12 nm² by 25 Å, with a dipole correction. Its k-mesh is 2×2 shifted for structures and 3×3 shifted for energies, which are extrapolated from a Gaussian smearing of 0.2 eV. Each energy had a search for lower electronic states. rev-vdW-DF2's also tested for a magnet, and the other methods have spin only where it found one. Wavenumbers are with the slab held still, so by the reduced mass the stretch of a bond to one of its atoms is too low, by up to about half where that atom is much the lighter. Reactants and products are each at their lowest found, and apart, from runs that aren't among those timed here. Atoms count as bonded within 1.22 times the sum of their covalent radii plus 0.1 Å, and hollows of different stacking aren't told apart.", "search": "The learned potential PET-MAD began 18 scans and 40 guesses with the bonds half made, and refined the lowest, which it also tried at 24 other places. Another learned potential climbed from 32 copies of the lowest tops. DFT tried 3 of the lowest paths, and a lower one may exist. Moves between sites and conformers are taken to be faster than the step. One calculator jumped between all these structures, which is the likely cause of any warning on its trajectory's energy.", "known_errors": ["Against 15 barriers of small molecules on Ru, Rh, Ir and NiAl, derived from measurements (three are those of functionals that match molecular beams, one of them RPBE), the mean absolute error was 0.41 eV (46% of the mean size) in rev-vdW-DF2, 0.50 (55%) in r²SCAN+rVV10, 0.35 (39%) in optB88-vdW and 0.16 (18%) in RPBE. On average rev-vdW-DF2 put the 7 from the gas 0.56 eV (77%) too low, the 5 splittings on the surface 0.29 eV (31%) too low and the 3 recombinations 0.28 eV (22%) too high. In rev-vdW-DF2, 29 differences between them of over 0.2 eV (0.87 on average) were 58% off, and 86% had the right sign. So rev-vdW-DF2 missed our pass mark (0.2 eV and 25%, with differences under 50% off and 85% right in sign). RPBE met it. Trends between faces are barely tested. No measured case had a halogen, a precursor or a large ligand, or was on Mo or a silicide.", "In all 26 whole reactions that were checked against tabulated enthalpies (of metal halides, carbonyls and RuO₄), all four methods put the way from the gaseous precursor to the film too far uphill, by a mean 1.6 to 1.9 eV a molecule (47% to 57% of the mean size). Their spread doesn't show this error, and how it's shared among the steps is unknown.", "A random 162 steps were searched again on PET-MAD alone, about three times as hard and from another seed. In rev-vdW-DF2 its top was over 0.1 eV lower (about 14% of a typical barrier) in 24, and that much higher in 11. Only 10 of the lower ones were converged saddles that lead to the products, and those were at most 0.5 eV lower.", "As a test of the program alone, VASP made r²SCAN+rVV10 single points on the same structures for 1099 steps of smaller fragments without spin. Its barriers differed from our DFT code's by a mean 0.004 eV (0.6% of their mean size), and by at most 0.03."], "outcome": "The top is a saddle that was converged on DFT's forces, with a negative curvature along its mode. DFT relaxations from its two sides gave the structures before and after it. Those could stop at 0.05 eV/Å, so either may be a shelf and no true minimum.", "top_above_the_reactants_eV": {"rev-vdW-DF2": 0.27, "r²SCAN+rVV10": 0.33, "optB88-vdW": 0.26, "RPBE": 0.2, "range": "0.13 eV, 49% of their mean size (0.07 eV without RPBE)"}, "reaction_energy_eV": {"rev-vdW-DF2": -1.0, "r²SCAN+rVV10": -1.02, "optB88-vdW": -1.01, "RPBE": -0.99, "range": "0.03 eV, 3% of their mean size (0.02 eV without RPBE)", "signs": "agree"}, "rates": {"about": "By transition-state theory, at kT/h over the highest in free energy of the top and the two sides, with no tunnelling, diffusion or count of equivalent paths. Where two fragments meet, a constant is per site, and is to be multiplied by both coverages. The adsorbate's atoms vibrate harmonically on a rigid slab, with imaginary modes and those under 50 cm⁻¹ raised to that, which understates the entropy of what is loosely bound.", "°C": [200, 300, 400], "forward": {"rev-vdW-DF2_zero_point_change_to_the_top_eV": -0.02, "rev-vdW-DF2_prefactor_over_the_top_at_300_°C_per_s": "8.2e+12", "log10_rate_constant_per_s": {"rev-vdW-DF2": [10.1, 10.6, 11.0], "r²SCAN+rVV10": [9.6, 10.2, 10.6], "optB88-vdW": [10.3, 10.8, 11.1], "RPBE": [10.9, 11.3, 11.5], "range": [1.3, 1.1, 0.9], "range_without_RPBE": [0.7, 0.6, 0.5]}}, "backward": {"rev-vdW-DF2_zero_point_change_to_the_top_eV": 0.0, "rev-vdW-DF2_prefactor_over_the_top_at_300_°C_per_s": "4.1e+12", "log10_rate_constant_per_s": {"rev-vdW-DF2": [-1.0, 1.4, 3.1], "r²SCAN+rVV10": [-1.7, 0.8, 2.5], "optB88-vdW": [-0.9, 1.4, 3.1], "RPBE": [-0.1, 2.1, 3.7], "range": [1.6, 1.3, 1.2], "range_without_RPBE": [0.8, 0.6, 0.6]}}}, "in_rev-vdW-DF2": {"apart": {"Ta(NH2)F4*": "Ta to 1 N and 4 Ta; F to 1 Ta (×2); N to 1 Ta", "Ta(NH2)F3*": "Ta to 1 N and 4 Ta; F to 1 Ta (×2); N to 1 Ta", "F*": "F to 1 Ta"}, "along_the_path": {"before": {"eV_against_the_top_on_the_structures_mesh": -0.26, "parting_Ta1–F5_Å": 2.12, "bonded": "Ta to 1 N and 4 Ta; F to 1 Ta (×2); N to 1 Ta"}, "top": {"eV_against_the_top_on_the_structures_mesh": 0.0, "parting_Ta1–F5_Å": 2.7, "bonded": "Ta to 1 N and 4 Ta; F to 1 Ta (×2); N to 1 Ta"}, "after": {"eV_against_the_top_on_the_structures_mesh": -0.62, "parting_Ta1–F5_Å": 4.33, "bonded": "Ta to 1 N and 4 Ta; F to 1 Ta (×2); F to 2 Ta; N to 1 Ta"}}, "at_the_top": {"bonds_to_the_slab_Å": {"Ta1–N(s)": [2.15], "Ta1–Ta(s)": [2.88, 3.16, 3.39, 3.52], "F2–Ta(s)": [2.28], "F5–Ta(s)": [1.93], "N6–Ta(s)": [2.18]}, "own_bonds_Å": {"Ta1–F2": 2.05, "Ta1–F3": 1.9, "Ta1–F4": 1.9, "Ta1–N6": 2.21, "N6–H7": 1.03, "N6–H8": 1.03}, "bader_charge_e": -0.78, "bader_charges_e": {"Ta1": 2.42, "F2": -0.73, "F3": -0.63, "F4": -0.66, "F5": -0.68, "N6": -1.28, "H7": 0.39, "H8": 0.4}, "work_function_eV": {"clean": 4.28, "with_it": 4.75}, "d_band_centre_of_the_bonded_atoms_when_clean_eV": 0.9, "largest_move_of_a_slab_atom_Å": 0.24, "wavenumbers_cm-1": "93i 64 71 89 125 131 165 209 238 242 250 319 396 438 450 557 579 607 615 817 829 1481 3342 3431", "structure_Å": "Ta1 0.00 0.00 1.49; F2 -2.05 0.00 1.39; F3 0.07 -0.95 3.13; F4 1.59 0.88 2.04; F5 -1.06 -2.48 1.38; N6 -0.69 2.09 1.60; H7 -1.63 2.14 2.00; H8 -0.05 2.65 2.17; Ta(s) 0.73 0.20 -1.29; Ta(s) -2.67 0.15 -0.79; Ta(s) -0.55 -2.41 -0.48; Ta(s) -0.45 2.73 -0.47; N(s) 1.12 -1.30 0.19"}}, "run_times": ["a search for a fragment's poses with the learned potential PET-MAD (104 atoms): 631 s on 16 vCPUs (AMD EPYC).", "a search for a step's saddles with the learned potential PET-MAD (104 atoms): 661 s on 16 vCPUs (AMD EPYC).", "rev-vdW-DF2 search for a saddle and its ends in our DFT code, with the learned potential PET-MAD choosing the steps (104 atoms): 1,252 s on 16 vCPUs (AMD EPYC).", "rev-vdW-DF2 relaxation of a slab in our DFT code (96 atoms): 72 s on 16 vCPUs (AMD EPYC).", "rev-vdW-DF2 single point on a slab in our DFT code, with a search for lower electronic states, 3 runs (96 to 104 atoms): 51 to 1,782 s each on 16 vCPUs (Intel Xeon).", "r²SCAN+rVV10 single point on a slab in our DFT code, with a search for lower electronic states, 2 runs (96 to 104 atoms): 514 to 1,002 s each on 16 vCPUs (Intel Xeon).", "optB88-vdW single point on a slab in our DFT code, with a search for lower electronic states, 2 runs (96 to 104 atoms): 78 to 146 s each on 16 vCPUs (AMD EPYC).", "RPBE single point on a slab in our DFT code, with a search for lower electronic states, 2 runs (96 to 104 atoms): 89 to 153 s each on 16 vCPUs (AMD EPYC, Intel Xeon).", "searches for saddles and their ends with a learned potential, and not DFT (104 atoms): 29 s on one shared H100.", "rev-vdW-DF2 force constants of an adsorbate by finite differences in our DFT code, 2 runs (104 atoms): 1,387 to 1,705 s each on 16 vCPUs (Intel Xeon)."]}